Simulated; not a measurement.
{"formula": "Sc3Mg2Al", "space_group": "P-3m1", "property": "relaxed structure and formation energy", "method": {"name": "r²SCAN", "program": "dft", "known_error": "On alloys and other crystals with few anions or none in our tests, it missed measured formation enthalpies by 0.05 eV per atom and volumes by 1.5% on average. Its competing phases and elements may have used any of our builds. Put on one zero, their energies agreed within 0.13 meV per atom in nine of ten, but about one magnetic run in fifty ended in another state."}, "notes": ["A learned potential took the relaxation's first steps, and DFT finished it. No distortion of lower symmetry was looked for, except any that an order of spins or orbitals brings, so the crystal may be unstable against one.", "The hull is built from a list of measured and predicted phases of these elements, in the same method. Most of those were relaxed by a learned potential and then loosely by DFT, which in a few left the potential's cell as it was.", "In our tests the cohesive energies of 22 transition metals missed by 0.4 eV per atom on average, and a compound carries its elements' errors in proportion.", "The states at the Fermi level are averaged over about 0.1 eV.", "A label such as Sc1 counts that element's sites, in the structure's order.", "The formation energy is relative to hcp Sc (ferromagnetic in r²SCAN, unlike the real metal; the moments lower that metal by about 40 meV per Sc atom), hcp Mg and fcc Al."], "values": {"formation_energy_eV_per_atom": -0.201, "energy_above_hull_meV_per_atom": 12, "cohesive_energy_eV_per_atom": 3.38, "band_gap_eV": 0.0, "states_at_fermi_level_per_eV_per_atom": 0.86, "unenhanced_sommerfeld_coefficient_mJ_per_K2_per_mol_of_atoms": 2.03, "density_g_per_cm3": 2.69, "volume_Å3_per_atom": 21.63, "magnetic_order": "none", "dimensions_of_bonding": 3, "is_polar": false, "nearest_neighbours_Å": {"Sc–Al": 3.02, "Sc–Mg": 3.02}, "neighbours": {"Sc1": "6 Mg at 3.02 Å, 2 Al at 3.04 Å and 6 Sc at 3.54 Å", "Sc2": "3 Al at 3.02 Å, 5 Mg (1 at 3.04, 1 at 3.05 and 3 at 3.08 Å) and 6 Sc (3 at 3.45 and 3 at 3.54 Å)", "Mg": "8 Sc at 3.02 to 3.08 Å and 3 Mg at 3.45 Å", "Al": "8 Sc (6 at 3.02 and 2 at 3.04 Å) [cube]"}, "shortest_distances_of_other_pairs_Å": {"Mg–Al": 3.54}, "lowest_mixture_of_other_formulas": [{"formula": "Sc2MgAl", "space_group": "Fm-3m", "share_of_atoms": 0.667, "formation_energy_eV_per_atom": -0.3, "structure_is_from": "the Materials Project"}, {"formula": "ScMg", "space_group": "Pm-3m", "share_of_atoms": 0.333, "formation_energy_eV_per_atom": -0.039, "structure_is_from": "the Materials Project"}], "energy_above_that_mixture_meV_per_atom": 12}, "structure": {"cell": {"a": 4.96, "c": 6.09}, "sites": [["Sc", "1a", 0, 0, 0], ["Sc", "2d", "1/3", "2/3", 0.3422], ["Mg", "2d", "1/3", "2/3", 0.8419], ["Al", "1b", 0, 0, 0.5]], "relaxed_in": "r²SCAN", "before_relaxation": {"source": "a guess, made by putting other elements into a known structure and scaling its cell", "space_group": "P-3m1", "cell": {"a": 4.971, "c": 6.1}, "sites": [["Sc", "1a", 0, 0, 0], ["Sc", "2d", "1/3", "2/3", 0.3337], ["Mg", "2d", "1/3", "2/3", 0.849], ["Al", "1b", 0, 0, 0.5]]}}, "notes_on_the_results": {"notes": ["Another structure of this formula, one from Alexandria in space group P4/mmm, lies 7 meV per atom above the crystal.", "No lower state came from starting with parallel or opposed spins."]}, "run_times": {"relaxation_and_ground_state": ["The learned potential PET-MAD, first guess at the structure, which DFT may not use (6 atoms): 12 s on 4 vCPUs (Intel Xeon).", "r²SCAN single point, 14 runs: from 5 s (6 atoms, 288 k-points, light settings) to 11 s (12 atoms, 144 k-points, spin-polarised, light settings) on 4 vCPUs (AMD EPYC), summing to 2.0 min.", "r²SCAN single point, 2 runs (12 atoms, 144 k-points, spin-polarised, light settings): 6 to 8 s each on 16 vCPUs (AMD EPYC).", "r²SCAN relaxation (6 atoms, 288 k-points, 4 steps): 9 s on 4 vCPUs (AMD EPYC).", "r²SCAN single point with band energies (6 atoms, 448 k-points, bands at 195 k-points): 12 s on 4 vCPUs (AMD EPYC).", "Together these used 14 vCPU-minutes."]}}